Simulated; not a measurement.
{"title": "On bare NiO(100), one Ni atom takes 1 hfac", "sort": "removal by an acid", "process": "A model of a step in thermal atomic layer etching. Materials and reagents are varied systematically, so this pair needn't be a known or workable etch.", "surface": "bare NiO(100). The reacting atom is one of the top Ni atoms, chosen for its low coordination. It starts with 5 O as neighbours.", "notation": "Each energy is that of its equation's right side less the left, so it's negative where energy is released. What isn't in square brackets is a gas. hfac is hexafluoroacetylacetonate.", "series": [{"series": "On oxides, a metal atom takes 1 hfac", "what_changes": "the surface", "here": "bare NiO(100)"}, {"series": "On the (100) face of a rock-salt oxide, a metal atom takes 1 hfac", "what_changes": "the compound", "here": "NiO"}, {"series": "On bare NiO(100), one Ni atom takes 1 of an anionic ligand", "what_changes": "the ligand", "here": "hfac"}, {"series": "On bare NiO(100), one Ni atom takes one hfac after another", "what_changes": "their number", "here": 1}], "method": {"slab": "The slab was cut from the crystal, at r²SCAN+rVV10's lattice, as a stoichiometric and nonpolar one whose ending the learned potential PET-MAD chose. Both its sides were relaxed in r²SCAN+rVV10 before its lowest atoms were held. Its ions start in high spin, in an antiferromagnetic order. The searches for lower electronic states keep that order, and no Hubbard U is used. For this record DFT relaxed all but the 64 held atoms of the slab's 160 (Ni₈₀O₈₀), in a periodic cell of 11.75 by 12.08 Å at 76° (1.38 nm²) that is 27.5 Å high.", "dft": "Plane-wave PAW DFT in our DFT code, with a cutoff of 570 eV (around which the plane waves fade out), the Γ point alone, Gaussian smearing of 0.02 eV and a dipole correction. Each gas is one molecule in a box, at the same cutoff. Structures were converged on r²SCAN+rVV10's own forces, to 0.03 eV/Å unless a doubt says otherwise, by our optimiser, in which a learned potential only chooses the next point. Each energy is then a single point with a search for lower electronic states, magnetic ones included. The values in HSE06-D3(BJ), rev-vdW-DF2, RPBE and ωB97M-V are such single points on r²SCAN+rVV10's structures, and not those methods' own minima or saddles. RPBE has no dispersion term, so can put a state that dispersion binds, as it does a large adsorbed molecule, far too high.", "search": "Each changed surface was searched with the potential PET-MAD-S 1.6, learned from r²SCAN without spin, with D3(BJ) added, in 528 relaxations from random starts, short hot dynamics, ligands placed anew, hops of anions and hops of protons. That potential was shown Mg in place of Ni, and Zn for the reacting atom. The lowest forms were then annealed and ranked again by a second learned potential, for further starts. Only forms in which every ligand is whole and bonded to the reacting atom, and no other metal atom has moved by over 1.6 Å, were counted. Those counts include a deeper search, from new starts and with more moves of anions, for the surface with 1 hfac on its Ni atom and 1 H on its O atoms. Molecules' shapes and spins were searched with the learned potential OrbMol-v2. DFT relaxed the lowest one or few of each, and its own lowest is given. A lower form may exist."}, "known_errors": ["This sort missed our check against whether acetylacetone etches oxide powders continuously, a little or not at all, which tests only an order. Over 9 cases, the energy of an atom's whole removal from one flat face in r²SCAN+rVV10 put 7 of 20 like pairs (35%) in the measured order, where the mark was 75% and chance gives 50%. So these energies alone don't tell which oxides an acid etches. No other acid was tested. Split afterwards, 4 of 6 pairs of one valence were right, but only 3 of the other 14. The likely reason is that these energies lack the entropy of the gas that is used up, and so favour a metal that takes more ligands.", "A search with twice the effort and another seed led DFT to a form of one of the changed surfaces over 0.1 eV lower in 11 of 46 repeated cases (by up to 1.33 eV). Those repeats were made without any deeper search. On halides, slabs with 1.5 to 2.1 times the atoms changed 12 cases' energies by 0.076 eV on average (2.1% of their mean size), and by at most 0.22. VASP, on the same structures and where it found the same total moments, changed 26 cases' energies by 0.035 eV on average (1.3% of their mean size), and by at most 0.18. A finer k-mesh changed 24 cases' energies by 0.007 eV on average (0.2% of their mean size), and by at most 0.08.", "With two or more ligands on the atom, one search alone can miss a far lower form. ", "Molecules and crystals passed our check of the changes between like cases, against measured or tabulated enthalpies, which include the vibrations that these energies lack. r²SCAN+rVV10's mean errors, with their shares of the enthalpies' mean size, were 0.17 eV (5%) for 19 sublimations of halides, 0.10 eV (9%) for 13 gaseous dimers and adducts, 0.31 eV (33%) for 9 gas reactions that each exchange two to four F for Cl (half of it from InF₃ alone) and 0.33 eV (35%) for 4 reactions that form gaseous acetylacetonates. In the first two groups its values mostly lie above the enthalpies. On r²SCAN+rVV10's structures the four shares were 4, 8, 50 and 52% in HSE06-D3(BJ); 11, 10, 39 and 46% in rev-vdW-DF2; 43, 42, 41 and 53% in RPBE; 4, 5, 35 and 24% in ωB97M-V.", "Energies are electronic ones, extrapolated to no smearing, with no zero-point, thermal or entropy terms and no spin–orbit coupling. They hold for this slab and coverage, and the slab's size wasn't varied for this case.", "These are differences between minima. No barrier was calculated, nor any decomposition of the ligands, and each gas is the one written molecule, though some would condense or form larger ones."], "values": [{"quantity": "energy to take up the last ligand from its acid", "definition": "[the starting surface] + Hhfac → [the surface with 1 hfac on its Ni atom and 1 H on its O atoms]", "eV": {"r²SCAN+rVV10": -2.08, "HSE06-D3(BJ)": -1.66, "rev-vdW-DF2": -1.32, "RPBE": 0.65, "ωB97M-V": -2.05}, "agreement": "The 4 methods with dispersion agree on the sign, and span 0.76 eV, or 37% of r²SCAN+rVV10's value. RPBE, without dispersion, has the opposite sign to r²SCAN+rVV10."}], "notes": ["HSE06-D3(BJ)'s values are less sure, since the program warned of the starting surface and the surface with 1 hfac on its Ni atom and 1 H on its O atoms (dispersion reference change).", "D3's coefficients for Ni switch near these structures, by a step of about 0.07 eV for each such atom, so HSE06-D3(BJ)'s values, and any that build on them, are less sure."], "states": {"about": "All of these are r²SCAN+rVV10's, unless a key names another method. An atom's number is its place in the cell, and a bonded neighbour is any atom within about 1.3 times the sum of the covalent radii. Atoms' moments are Hirshfeld's. A slab's gap and edges are those of the whole thin slab at its k-points, surface states and underside included, so they aren't the material's own. The dipole is the whole cell's, and is positive where its positive end is on top. Numbers differ from state to state. Positions are those of the reacting atom, its ligands and their bonded neighbours, or of the atoms around a vacancy, with the vacuum along +z.", "each": [{"state": "the starting surface", "formula": "Ni₈₀O₈₀", "bonded_neighbours_Å": {"Ni76": "O123 2.05, O131 2.07, O142 2.07, O139 2.08, O138 2.08"}, "bonds_that_tie_it_to_the_surface_Å": {"Ni76": [2.05, 2.07, 2.07, 2.08, 2.08]}, "bader_charges_e": {"Ni76": 1.24}, "moments_muB": {"cell": 0.0, "Ni76": -1.6, "sizes on the other Ni": "1.55 to 1.60"}, "gap_eV": {"r²SCAN+rVV10": 1.92, "HSE06-D3(BJ)": 3.71}, "band_edges_from_the_vacuum_eV": {"r²SCAN+rVV10": {"highest_filled": -4.81, "lowest_empty": -2.89}, "HSE06-D3(BJ)": {"highest_filled": -5.58, "lowest_empty": -1.87}}, "dipole_e_Å": 0.0, "positions_Å": "Ni76 4.41 7.27 14.25; O123 4.41 7.30 12.20; O131 2.94 5.81 14.26; O138 2.94 8.74 14.26; O139 5.88 8.74 14.26; O142 5.88 5.81 14.26"}, {"state": "the surface with 1 hfac on its Ni atom and 1 H on its O atoms", "formula": "Ni₈₀C₅H₂O₈₂F₆", "other_starts_relaxed_by_dft_lie_higher_by_eV": [0.13, 0.13, 0.19], "bonded_neighbours_Å": {"Ni76": "O142 2.03, O139 2.10, O123 2.10, O131 2.10, O138 2.15", "H161": "O138 0.98"}, "bonds_that_tie_it_to_the_surface_Å": {"Ni76": [2.03, 2.1, 2.1, 2.1, 2.15]}, "ligands'_bonds_to_metal_atoms_Å": ["hfac: O162–Ni76 2.23, O174–Ni79 2.22"], "rise_from_its_starting_place_Å": 0.08, "bader_charges_e": {"Ni76": 1.29, "O162": -1.2, "O174": -1.21, "sum over the ligands": -0.86}, "moments_muB": {"cell": 0.0, "Ni76": -1.6, "sizes on the other Ni": "1.55 to 1.61"}, "gap_eV": {"r²SCAN+rVV10": 1.59, "HSE06-D3(BJ)": 2.91}, "band_edges_from_the_vacuum_eV": {"r²SCAN+rVV10": {"highest_filled": -5.2, "lowest_empty": -3.61}, "HSE06-D3(BJ)": {"highest_filled": -6.05, "lowest_empty": -3.14}}, "dipole_e_Å": -0.29, "positions_Å": "Ni76 4.46 7.23 14.33; O123 4.40 7.31 12.24; O131 2.93 5.80 14.23; O138 2.98 8.78 14.38; O139 5.88 8.76 14.26; O142 5.90 5.80 14.25; H161 3.00 8.82 15.36; O162 3.81 7.43 16.45; C163 2.77 6.79 16.71; C164 2.95 5.31 17.12; F165 4.10 4.78 16.67; F166 2.98 5.22 18.46; F167 1.94 4.51 16.70; C168 1.43 7.24 16.74; C169 0.99 8.59 16.71; C170 -0.49 8.78 17.13; F171 -0.58 8.82 18.46; F172 -1.30 7.77 16.71; F173 -1.02 9.93 16.66; O174 1.63 9.62 16.45; H175 0.69 6.51 17.01"}, {"state": "Hhfac", "formula": "C₅H₂O₂F₆", "bonded_neighbours_Å": {"H1": "O14 1.01"}, "bader_charges_e": {"H1": 0.65, "O14": -1.16}}]}, "run_times": ["r²SCAN+rVV10 relaxation in our DFT code, with the learned potential PET-MAD choosing the steps, 5 runs (160 to 175 atoms): 346 to 857 s each on 16 vCPUs (AMD EPYC, Intel Xeon).", "r²SCAN+rVV10 single point in our DFT code, with a search for lower electronic states, 5 runs (160 to 175 atoms): 182 to 319 s each on 16 vCPUs (AMD EPYC).", "search for low forms with the learned potential PET-MAD and D3(BJ), 4 runs (161 to 175 atoms): 1,898 to 3,890 s each on 16 vCPUs (AMD EPYC, Intel Xeon).", "search for low forms with the learned potential PET-MAD and D3(BJ) (160 atoms): 2,071 s on 32 vCPUs (AMD EPYC).", "rev-vdW-DF2 single point in our DFT code, with a search for lower electronic states, 2 runs (160 to 175 atoms): 80 to 147 s each on 16 vCPUs (AMD EPYC, Intel Xeon).", "RPBE single point in our DFT code, with a search for lower electronic states, 2 runs (160 to 175 atoms): 66 to 129 s each on 16 vCPUs (AMD EPYC).", "HSE06-D3(BJ) single point in our DFT code, with a search for lower electronic states, 2 runs (160 to 175 atoms): 31 to 33 s each on one H200.", "ωB97M-V single point in our DFT code, with a search for lower electronic states, 2 runs (160 to 175 atoms): 80 to 88 s each on one H200.", "anneals by molecular dynamics, and relaxations with a learned potential, and not DFT (175 atoms): 142 s on one shared H100.", "search for a molecule's low forms with the learned potential OrbMol-v2 (15 atoms): 82 s on 8 vCPUs (AMD EPYC).", "r²SCAN+rVV10 relaxation of a molecule in our DFT code, with the learned potential OrbMol-v2 choosing the steps (15 atoms): 27 s on 16 vCPUs (AMD EPYC).", "r²SCAN+rVV10 single point of a molecule in our DFT code, with a search for lower electronic states (15 atoms): 29 s on 16 vCPUs (AMD EPYC).", "rev-vdW-DF2 single point of a molecule in our DFT code, with a search for lower electronic states (15 atoms): 20 s on 16 vCPUs (AMD EPYC).", "RPBE single point of a molecule in our DFT code, with a search for lower electronic states (15 atoms): 13 s on 16 vCPUs (AMD EPYC).", "HSE06-D3(BJ) single point of a molecule in our DFT code, with a search for lower electronic states (15 atoms): 19 s on one H200.", "ωB97M-V single point of a molecule in our DFT code, with a search for lower electronic states (15 atoms): 22 s on one H200."]}